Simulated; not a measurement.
{"formula": "Ag2Ga2Te3Se", "space_group": "C2", "property": "self-trapping of a carrier as a small polaron", "of": {"carrier": "hole"}, "method": {"name": "r²SCAN+rVV10 supercell at one k-point, searched from several distortions in PBEsol, with the carrier's self-interaction avoided by taking its energy from an orbital of the distorted, neutral cell and its forces from a run with a twentieth of it", "program": "VASP 6.6.1, with our DFT code for the permittivities", "known_error": "In 34 cases in oxides and halides, of which only three were free holes, it agreed with measurement on whether a carrier traps itself."}, "notes": ["A starting distortion around a single atom was calculated for Te, Ag and Se, and for no other element.", "Only a few of the crystal's bonds and sites were distorted, so a trap elsewhere isn't ruled out.", "The values leave out spin–orbit coupling.", "The remaining notes are on the crystal's structure and ground state.", "r²SCAN+rVV10 puts Cu's and Ag's filled d levels too high, so such a compound's gap is typically 0.6 to 1.1 eV too narrow, and can close.", "With spin–orbit coupling a gap in r²SCAN+rVV10 is usually too narrow, so it needn't be nearer the real one than the gap without."], "structure": {"cell": {"a": 13.197, "b": 6.291, "c": 6.198, "beta": 117.02}, "sites": [["Ag", "4c", 0.1179, 0, 0.857], ["Ga", "4c", 0.1218, 0.4778, 0.3822], ["Te", "2a", 0, 0.7118, 0], ["Te", "4c", 0.2499, 0.7345, 0.7341], ["Se", "2b", 0, 0.2663, 0.5]], "relaxed_in": "r²SCAN+rVV10", "starting_structure": "a calculated one from the Open Quantum Materials Database"}, "values": {"trapping_energy_eV": 0.0}, "ground_state": {"method": "r²SCAN+rVV10", "program": "our DFT code", "energy_above_hull_meV_per_atom": 9, "magnetic_order": "none"}, "notes_on_the_results": {"notes": ["The supercell has 48 atoms, and its images lie 11.6 Å apart. In that cell, at one mean-value k-point, away from Γ, VASP relaxed six starting distortions with PBEsol, in which none bound the hole, and then the likeliest of them with r²SCAN+rVV10. In r²SCAN+rVV10, at that k-point, the undistorted cell's highest filled orbital is 52% on Te, 30% on Ag, 12% on Se and 6% on Ga, counting only what lies within spheres about the atoms.", "No self-trapped hole was found. From the likeliest starting structure it spread too far to count as localised in both functionals, even when the forces that it exerts on the atoms were artificially increased. So the trapping energy is given as 0. A large polaron, wider than the cell, isn't ruled out."]}, "run_times": {"this_property": ["Our DFT code, r²SCAN single point, 2 runs (8 atoms): 12 s (48 k-points) and 27 s (180 k-points) on 4 vCPUs (AMD EPYC).", "Our DFT code, r²SCAN single point with band energies (8 atoms, 120 k-points, bands at 157 k-points): 16 s on 16 vCPUs (AMD EPYC).", "Our DFT code, r²SCAN single point with band energies (8 atoms, 120 k-points, bands at 5 k-points): 22 s on 4 vCPUs (AMD EPYC).", "Our DFT code, r²SCAN DFPT Γ-point phonons, permittivity and Born charges with their ground state (8 atoms, 180 k-points, further k-points of its own for the field's response): 4.6 min on 16 vCPUs (AMD EPYC)."]}}